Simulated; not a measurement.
{"formula": "Ta2Te", "space_group": "C2/m", "property": "electric field gradients and quadrupole couplings", "method": {"name": "r²SCAN", "program": "dft", "known_error": "In our tests on 74 crystals, 83 quadrupole couplings of various elements lay typically 10% from the measured ones, and within 25% four times in five, though small ones can be far off."}, "notes": ["The gradients are for atoms at rest. Vzz is the tensor's principal value of largest size. A coupling is the size of eQVzz/h, for the isotope's tabulated quadrupole moment Q (Stone, IAEA, INDC(NDS)-0833, 2021). A site's number counts its element's sites in the structure's order.", "Spin–orbit coupling is left out, which can move the gradients at and beside Ta and Te. In our tests it moved some heavy elements' by next to nothing, and Bi's in Bi₂Se₃ by over half."], "caution": "Some of these results are doubtful; see the notes after them.", "values": {"sites": {"Ta1": {"Vzz_1e21_V_per_m2": -21.9, "asymmetry": 0.3, "Vzz_axis": "at 80° to its shortest bond (to Ta)", "isotope": "181Ta", "quadrupole_coupling_size_MHz": 1682, "highest_NQR_line_MHz": 357}, "Ta2": {"Vzz_1e21_V_per_m2": -12.5, "asymmetry": 0.02, "Vzz_axis": "at 79° to its shortest bond (to Te)", "isotope": "181Ta", "quadrupole_coupling_size_MHz": 956, "highest_NQR_line_MHz": 205}, "Ta3": {"Vzz_1e21_V_per_m2": -12.3, "asymmetry": 0.78, "Vzz_axis": "along b", "isotope": "181Ta", "quadrupole_coupling_size_MHz": 941, "highest_NQR_line_MHz": 189}, "Ta4": {"Vzz_1e21_V_per_m2": 10.5, "asymmetry": 0.08, "Vzz_axis": "at 41° to its shortest bond (to Ta)", "isotope": "181Ta", "quadrupole_coupling_size_MHz": 801, "highest_NQR_line_MHz": 172}, "Te1": {"Vzz_1e21_V_per_m2": 5.59, "asymmetry": 0.6}, "Te2": {"Vzz_1e21_V_per_m2": 8.57, "asymmetry": 0.43}}}, "structure": {"cell": {"a": 14.648, "b": 3.563, "c": 9.489, "beta": 93.06}, "sites": [["Ta", "4i", 0.0843, 0, 0.4136], ["Ta", "4i", 0.2142, 0, 0.1475], ["Ta", "4i", 0.2582, 0, 0.6197], ["Ta", "4i", 0.4116, 0, 0.3628], ["Te", "4i", 0.1397, 0, 0.8668], ["Te", "4i", 0.4326, 0, 0.817]], "relaxed_in": "r²SCAN", "starting_structure": "a calculated one from the Alexandria database"}, "ground_state": {"method": "r²SCAN", "program": "dft", "energy_above_hull_meV_per_atom": 95, "magnetic_order": "none"}, "notes_on_the_results": {"notes": ["By Löwdin's projections, Ta1's d orbitals hold 4.13 electrons, and dxy + dx²−y² − (dxz + dyz)/2 − dz² is −0.07, with z along the axis of Vzz; Ta2's d orbitals hold 4.37 electrons, and dxy + dx²−y² − (dxz + dyz)/2 − dz² is −0.11, with z along the axis of Vzz; Ta3's d orbitals hold 4.10 electrons, and dxy + dx²−y² − (dxz + dyz)/2 − dz² is −0.07, with z along the axis of Vzz. These counts move charge from anions to cations, so they compare only between sites with like neighbours, and to about 0.03 electron. A positive imbalance makes Vzz more positive, but uneven p orbitals, which aren't counted, often outweigh it.", "At Te1 and Te2, a coarser mesh of k-points may change the gradient by up to a quarter, or by 0.04 × 10²¹ V/m² where it is small.", "The remaining notes are on the crystal's structure and ground state.", "Another structure of this formula, one built by analogy with a form of Ta₂Se, in space group P4/nmm, lies 71 meV per atom below the crystal."]}, "run_times": {"this_property": ["r²SCAN single point with electric field gradients, 2 runs (12 atoms): 17 s (432 k-points) and 28 s (864 k-points) on 16 vCPUs (AMD EPYC).", "r²SCAN single point (12 atoms, 432 k-points): 21 s on 16 vCPUs (AMD EPYC).", "Together these used 18 vCPU-minutes."]}}